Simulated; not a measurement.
{"formula": "Ti5Si2C3", "space_group": "R-3m", "property": "plasma frequency and Fermi velocity", "method": {"name": "r²SCAN", "program": "The DFT code and BoltzTraP2 26.3.1", "known_error": "In our tests on 28 metals, its plasma frequencies missed the measured ones by 13% in the median and were mostly too high, most of all in the magnets Fe and FeSn, at 1.7 and 2.6 times the measured."}, "notes": ["BoltzTraP2 interpolated the bands from 450 irreducible k-points. The sums over the Fermi surface are at 300 K, without spin–orbit coupling. The plasma frequency is Drude's, unscreened. All electrons are taken to have one mean free path λ, which isn't calculated. Correlations that make electrons heavier are left out."], "structure": {"cell": {"a": 3.06, "c": 45.691}, "sites": [["Ti", "3a", 0, 0, 0], ["Ti", "6c", 0, 0, 0.1921], ["Ti", "6c", 0, 0, 0.2809], ["Si", "6c", 0, 0, 0.0967], ["C", "3b", 0, 0, 0.5], ["C", "6c", 0, 0, 0.3614]], "relaxed_in": "r²SCAN", "starting_structure": "a calculated one, made by putting other elements into a structure from the Materials Project or the Crystallography Open Database and relaxing it with the learned potential PET-OMat"}, "values": {"plasma_frequency_eV": 4.03, "rms_fermi_velocity_1e5_m_per_s": 5.41, "resistivity_times_mean_free_path_1e-16_ohm_m2": 18.0, "lowest_plasma_frequency_eV": 2.46, "highest_plasma_frequency_eV": 4.61, "resistivity_times_mean_free_path_along_best_axis_1e-16_ohm_m2": 13.8, "resistivity_times_mean_free_path_along_worst_axis_1e-16_ohm_m2": 45.3}, "ground_state": {"method": "r²SCAN", "program": "dft", "energy_above_hull_meV_per_atom": 13, "magnetic_order": "none"}, "notes_on_the_results": {"notes": ["The plasma frequency is 4.61 eV in the ab plane and 2.46 along c, with a root mean square of 4.03.", "The resistivity times λ is 13.8 × 10⁻¹⁶ Ω m² in the ab plane and 45.3 along c, with a harmonic mean of 18.0."]}, "run_times": {"this_property": ["r²SCAN single point with band energies (10 atoms, 338 k-points, bands at 65 k-points): 27 s on 4 vCPUs (Intel Xeon).", "r²SCAN single point with band energies, 4 runs (10 atoms, 338 k-points): from 6 s (bands at 320 k-points) to 12 s (bands at 450 k-points) on 16 vCPUs (AMD EPYC), summing to 34 s.", "BoltzTraP2, band interpolation and Boltzmann transport, 3 runs (10 atoms, 6 bands): from 7 s (196 irreducible k-points) to 8 s (450 irreducible k-points) on 4 vCPUs (Intel Xeon), summing to 23 s.", "Together these used 12 vCPU-minutes."]}}